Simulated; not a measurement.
{"fragment": "Cp", "formula": "C5H5", "abbreviations": {"Cp": "cyclopentadienyl, C5H5"}, "face": "θ-CuAl₂(001)", "about": "Part of a network of reactions for the thermal atomic layer deposition of CuAl2 on itself. The slab was cut from the crystal at rev-vdW-DF2's lattice (a = 6.044, c = 4.870 Å), and is 7.1 Å thick, with its lowest 55% of atoms held and Al outermost. In rev-vdW-DF2 it had the lowest surface energy of 29 endings of 9 low-index faces that aren't polar, each in its smallest cell, at chemical potentials midway between those of the film's equilibria with its two neighbouring solids. In rev-vdW-DF2's tests of this slab with Cl, CO and an adatom, a finer k-mesh than the energies' moved an energy of adsorption by up to 0.07 eV (5.8%), a wider cell (where the site was the same) by 0.02 eV (1.8%), and more held layers by 0.10 eV (8.0%), where the percentages are of those energies' mean size. The film is taken to be this form of the crystal, though it may grow in another, or be amorphous.", "method": "Plane-wave PAW DFT. rev-vdW-DF2 made the structures and vibrations, from starts that learned potentials proposed, and r²SCAN+rVV10, optB88-vdW and RPBE are single points on those structures. optB88-vdW is close kin to rev-vdW-DF2, so their agreement shows little, and RPBE has no dispersion, so it binds large fragments too weakly. A star marks what is adsorbed. Each fragment is alone in its cell on a clean face, where a film that grows is crowded and rough. Energies are electronic, with no zero-point energy unless they say so. The slab is Al64Cu24, with its lowest 48 atoms held, in a cell of 1.46 nm² by 25 Å, with a dipole correction. Its k-mesh is 3×3 for structures and 3×3 for energies, which are extrapolated from a Gaussian smearing of 0.2 eV. Each energy had a search for lower electronic states. rev-vdW-DF2's also tested for a magnet, and the other methods have spin only where it found one. Free molecules and solids were relaxed in rev-vdW-DF2 too, in cells and meshes of their own, and each method has one cutoff for them and the slab. Atoms count as bonded within 1.22 times the sum of their covalent radii plus 0.1 Å, and hollows of different stacking aren't told apart. Wavenumbers are with the slab held still, so by the reduced mass the stretch of a bond to one of its atoms is too low, by up to about half where that atom is much the lighter.", "search": "The learned potential PET-MAD relaxed 112 starts, which were made by docking it at random sites. It then tried 96 changes to the lowest. Another learned potential relaxed 144 more starts. DFT relaxed 5 of the proposed structures.", "known_errors": ["Against 9 binding energies of H, O and small molecules on Ru, Rh and Ir, derived from measurements, the mean absolute error was 0.33 eV (29% of the mean size) in rev-vdW-DF2, 0.49 (43%) in r²SCAN+rVV10, 0.33 (29%) in optB88-vdW and 0.29 (25%) in RPBE. In rev-vdW-DF2, all of them were too strong. RPBE's error is mostly that of NH₃ and two alkanes, which it binds too weakly or not at all. In rev-vdW-DF2, 7 differences between them of over 0.2 eV (0.61 on average) were 25% off, and 100% had the right sign. So rev-vdW-DF2 missed our pass mark (0.2 eV and 25%, with differences under 50% off and 85% right in sign). Trends between faces are barely tested. No measured case had a halogen, a precursor or a large ligand, or was on Mo or a compound.", "A random 75 early fragments were searched again, about three times as hard and from another seed. In rev-vdW-DF2 that found a state over 0.1 eV lower (3% of a mean formation energy) in 6 of them, by at most 0.8 eV. The larger ones among them had had about 50 to 65 starts on PET-MAD, where later ones have 112."], "formation_energy_eV": {"reaction": "5 CH4(g) → (Cp)* + 7.5 H2(g)", "rev-vdW-DF2": 4.99, "r²SCAN+rVV10": 5.75, "optB88-vdW": 4.93, "RPBE": 6.26, "range": "1.33 eV, 24% of their mean size (0.82 eV without RPBE)", "signs": "agree"}, "in_rev-vdW-DF2": {"bonded": "C to 1 Al", "bonds_to_the_slab_Å": {"C9–Al(s)": [2.25]}, "own_bonds_Å": {"C1–C3": 1.4, "C3–C5": 1.44, "C5–C7": 1.4, "C1–C9": 1.44, "C7–C9": 1.45}, "bader_charge_e": -0.69, "bader_charges_e": {"C1": -0.12, "C3": -0.14, "C5": -0.11, "C7": -0.12, "C9": -0.41}, "work_function_eV": {"clean": 4.06, "with_it": 3.9}, "largest_move_of_a_slab_atom_Å": 0.52, "wavenumbers_cm-1": "43 63 67 127 196 208 558 575 712 742 755 816 817 847 865 974 989 1041 1050 1099 1236 1311 1357 1397 1442 3062 3101 3109 3119 3126", "poses_and_their_eV_above_it_on_the_structures_mesh": [["C to 1 Al", 0.0], ["C to 1 Al (×3)", 0.06], ["C to 1 Al (×3)", 0.08], ["C to 1 Al (×3)", 0.18]], "structure_Å": "C1 0.00 0.00 2.59; H2 0.45 -0.99 2.62; C3 0.68 1.22 2.70; H4 1.76 1.34 2.81; C5 -0.29 2.27 2.72; H6 -0.07 3.33 2.84; C7 -1.56 1.71 2.62; H8 -2.51 2.24 2.68; C9 -1.41 0.27 2.48; H10 -2.17 -0.43 2.83; Al(s) -1.90 -0.21 0.33"}, "run_times": ["a search for a fragment's poses with the learned potential PET-MAD (98 atoms): 748 s on 16 vCPUs (AMD EPYC).", "relaxations with a learned potential, and not DFT (98 atoms): 24 s on one shared H100.", "rev-vdW-DF2 relaxation of a slab, 6 runs (88 to 98 atoms): 45 to 1,082 s each on 16 vCPUs (AMD EPYC).", "rev-vdW-DF2 single point on a slab, with a search for lower electronic states, 4 runs (88 to 98 atoms): 29 to 268 s each on 16 vCPUs (AMD EPYC).", "r²SCAN+rVV10 single point on a slab, with a search for lower electronic states, 2 runs (88 to 98 atoms): 112 to 202 s each on 16 vCPUs (AMD EPYC).", "optB88-vdW single point on a slab, with a search for lower electronic states, 2 runs (88 to 98 atoms): 32 to 56 s each on 16 vCPUs (AMD EPYC).", "RPBE single point on a slab, with a search for lower electronic states, 2 runs (88 to 98 atoms): 26 to 34 s each on 16 vCPUs (AMD EPYC).", "rev-vdW-DF2 force constants of an adsorbate by finite differences in the DFT code, 2 runs (98 atoms): 635 to 874 s each on 16 vCPUs (AMD EPYC)."]}